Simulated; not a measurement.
{"formula": "Tl3MnSc3S8", "space_group": "R-3m", "property": "orbital make-up of the electronic states", "method": {"name": "r²SCAN, with Löwdin's projections of the states", "program": "our DFT code", "known_error": "In our tests on 61 crystals, our DFT code and VASP agreed within 0.05 eV on a centre and 1 point on a share nine times in ten, but another choice of orbitals often changes a share by 10 to 60% of itself, and typically moves a centre by 0.1 eV, or by 0.3 for an early metal's d and 0.7 for a metal's p."}, "notes": ["Our DFT code projects the states on free atoms' orbitals, made orthogonal by Löwdin's method, and our own script averages over energy, so counts and shares are approximate.", "A shell's centre is the mean energy of the middle 80% of its filled states, over all its element's atoms, and its marks are the means around their 10% and 90% points. Its count includes its share of the bonds, so a formally empty shell has one too.", "Energies are from the Fermi level, and states are counted down to −12 eV, or −17 for Tl 6s, Tl 6p, Sc 3d and S 3p. A shell may have gaps between its marks, so its centre is a mean and needn't be a level. Weight in a distant band can pull a mark far out, and the centre too.", "Densities of states are of both spins, and are converged to about 5%, except beside narrow peaks and in dips. Those at the Fermi level are averaged over about 0.1 eV, so beside a steep edge they take in its tail.", "The rest of the states lies in shells that aren't named, such as most elements' outer s, or in no orbital, as between the atoms. Most metals' empty p shells aren't projected on, so their neighbours' counts and shares take in part of that weight.", "The d shell of Sc is wide enough to take in part of the neighbours' states, so its weight in the filled states and at the Fermi level can be too high.", "These states are calculated without spin–orbit coupling, which would split Tl 6p.", "The remaining notes are on the crystal's structure and ground state.", "r²SCAN can give a metal moments that are too large, or that the real one lacks, and can choose the wrong order."], "caution": "The crystal's structure or ground state is in some doubt; see the notes after the results.", "values": {"filled_shells": {"Tl 6s": {"electrons_per_atom": 1.8, "centre_eV": -4.8, "lower_mark_eV": -6.6, "upper_mark_eV": -1.4}, "Tl 6p": {"electrons_per_atom": 0.9, "centre_eV": null, "lower_mark_eV": null, "upper_mark_eV": -2.1}, "Mn 3d": {"electrons_per_atom": 5.2, "centre_eV": -3.86, "lower_mark_eV": -4.8, "upper_mark_eV": -2.4}, "Sc 3d": {"electrons_per_atom": 1.6, "centre_eV": null, "lower_mark_eV": null, "upper_mark_eV": -1.6}, "S 3p": {"electrons_per_atom": 4.7, "centre_eV": -2.78, "lower_mark_eV": -4.7, "upper_mark_eV": -1.2}}, "states_at_the_fermi_level_per_eV_per_atom": 0.026, "mean_states_per_eV_per_atom_in_ranges_from_the_fermi_level": {"−1.5 to 0 eV": 0.31, "−0.3 to 0 eV": 0.033, "0 to 0.3 eV": 0.15, "0 to 1.5 eV": 0.23}, "shares_at_the_fermi_level_percent": {"S 3p": 55, "Mn 3d": 25, "Tl 6p": 6, "Tl 6s": 5, "Sc 3d": 4, "the rest": 5}, "states_at_the_fermi_level_per_eV_per_atom_of_its_element": {"Tl 6s": 0.006, "Tl 6p": 0.008, "Mn 3d": 0.095, "Sc 3d": 0.006, "S 3p": 0.026}}, "structure": {"cell": {"a": 7.389, "c": 22.738}, "sites": [["Tl", "9d", 0.5, 0, 0.5], ["Mn", "3a", 0, 0, 0], ["Sc", "9e", 0.5, 0, 0], ["S", "6c", 0, 0, 0.2705], ["S", "18h", 0.156, 0.844, 0.0597]], "relaxed_in": "r²SCAN", "starting_structure": "a calculated one from the Alexandria database"}, "ground_state": {"method": "r²SCAN", "program": "our DFT code", "energy_above_hull_meV_per_atom": 42, "magnetic_order": "antiferromagnetic", "kind_of_order_is_decided_in_this_method": false}, "notes_on_the_results": {"notes": ["Part of Tl 6p lies far down, among the s bands, which pull its lower mark down to −12.8 eV, and can pull its centre too, which comes out at −5.54 eV, so neither is given as a value.", "Part of Sc 3d lies far down, among the s bands, which pull its lower mark down to −10.0 eV, and can pull its centre too, which comes out at −3.23 eV, so neither is given as a value.", "Within 1.5 eV of the Fermi level the density of states, per eV and atom and averaged over about 0.1 eV, is highest (0.73) at +1.30 eV. It stays above half of that from +1.18 to +1.43 eV. Within 1.5 eV of the Fermi level it is lowest (0.004) at +0.80 eV.", "The remaining notes are on the crystal's structure and ground state.", "The magnetic order is undecided, since the lowest states are too close to rank with confidence.", "The ground state's bands, in r²SCAN, touch or overlap only slightly, and that functional can close a real gap."]}, "run_times": {"this_property": ["Our DFT code, r²SCAN single point with density of states (30 atoms, 100 k-points, 432-point k-mesh for the density of states, spin-polarised): 8.3 min on 16 vCPUs (Intel Xeon)."]}}